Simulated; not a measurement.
{"formula": "Rb3La3NpS8", "space_group": "R-3m", "property": "Mössbauer parameters", "of": {"nucleus": "237Np"}, "method": {"name": "r²SCAN+rVV10", "program": "dft", "known_error": "In our tests its isomer shifts missed 6 measured ones by 6 mm/s on average, of a range of 92."}, "notes": ["The parameters are for atoms at rest. They are calculated with harder PAW data than usual. Velocities are for the γ ray of 59.54 keV. The coupling is eQVzz, for the ground level's tabulated quadrupole moment Q of +3886 mb (Stone, IAEA, INDC(NDS)-0833, 2021).", "The isomer shift is against NpAl₂, from the density at the nucleus by a straight line that is fitted to the measured shifts of 6 sites. So few sites, of which only one is in a metal, make the known error itself unsure. The one of Np(VI) was missed by 16 mm/s when it was left out of the fit. We haven't compared this nucleus's calculated couplings with measured ones.", "Spin–orbit coupling is left out, which can move the gradients at and beside Np. In our tests it moved some heavy elements' by next to nothing, and Bi's in Bi₂Se₃ by over half.", "The gradients are those of the magnetic state, whose order, uneven filling of the orbitals or slight distortion can give a site a gradient or an asymmetry that the structure's symmetry forbids.", "The remaining notes are on the crystal's structure and ground state.", "A partly filled 5f shell has several states in r²SCAN, and a calculation can end in one that is up to 0.1 eV per atom above the lowest, with another gap and another ranking of the magnetic orders.", "The ground state's moments on neptunium are the spins alone, without the orbital moments that spin–orbit coupling brings. The real moments on neptunium, and their order, may be quite different, or they may vanish.", "r²SCAN puts the filled 5f levels of neptunium too high and the empty ones too low, so the real gap may be much wider than r²SCAN's.", "r²SCAN+rVV10 can choose the wrong magnetic order, or give one to a crystal that really has none."], "structure": {"cell": {"a": 8.448, "c": 23.091}, "sites": [["Rb", "9d", 0.5, 0, 0.5], ["La", "9e", 0.5, 0, 0], ["Np", "3a", 0, 0, 0], ["S", "6c", 0, 0, 0.2667], ["S", "18h", 0.1569, 0.8431, 0.0636]], "relaxed_in": "r²SCAN+rVV10", "starting_structure": "a calculated one from the Alexandria database"}, "values": {"sites": {"Np": {"isomer_shift_mm_per_s": -4, "quadrupole_coupling_mm_per_s": null}}}, "ground_state": {"method": "r²SCAN+rVV10", "program": "dft", "energy_above_hull_meV_per_atom": 42, "magnetic_order": "antiferromagnetic"}, "notes_on_the_results": {"notes": ["At Np the calculation gives a quadrupole coupling eQVzz of −0.06 mm/s, from Vzz = −0.030 at right angles to c and η = 0.28, with Vzz in 10²¹ V/m².", "No quadrupole coupling is given as a value, since the f shell may be partly filled, and this calculation can't be relied on for which of its orbitals are filled.", "No hyperfine field is given, since at Np it usually comes mostly from the 5f electrons' orbital moment, which needs spin–orbit coupling.", "The remaining notes are on the crystal's structure and ground state.", "The spins lie 8.4 Å or more apart and hardly couple, so they would be paramagnetic at all but the lowest temperatures."]}, "run_times": {"this_property": ["r²SCAN+rVV10 single point with electric field gradients (30 atoms, 54 k-points, spin-polarised, 800 eV cutoff): 16 min on 16 vCPUs (Intel Xeon)."]}}